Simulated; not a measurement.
{"formula": "Cd(NH3)2B6O10N2H6", "space_group": "Fdd2", "property": "surface energy and band edges", "of": {"face": "(1 0 0)", "termination": "O (out of CdN2O2), with B (out of NH3BO) at 0.46 Å, O at 0.75 Å, B at 0.89 Å, half a plane of H at 0.98 Å, half a plane of O at 1.25 Å, half a plane of H at 1.38 Å, NH3O (out of NH3BO) at 1.98 Å, HB at 2.21 Å, CdN2O (out of CdN2O2) at 2.41 Å and HB at 2.60 Å beneath it as cut"}, "method": {"name": "r²SCAN+rVV10 on a slab, with HSE06 for the band edges that are marked so", "program": "dft", "known_error": "In our tests on ten faces, ionisation energies were on average 0.4 eV off in HSE06 and 0.8 in r²SCAN, and up to 1.1 and 1.7 too low (MgO), and seven faces' affinities 0.3 and 0.4 eV off on average, and up to 0.9 and 1.2; the surface energy is untested."}, "notes": ["The cut parts groups that share a corner in the crystal, and leaves the bridging O on only one of them. Such a face may bond again in a way that wasn't found, and lie much lower.", "The band edges are the crystal's own, and leave out the face's states in the gap.", "Layers, chains or molecules can stay where the learned potential left them, with forces under the limit, so the outer atoms' moves are unsure.", "The cut isn't flat, but goes round some atoms.", "The cut breaks 3.9 B–O (1.46 Å) and 3.9 Cd–O (2.51 Å) bonds per nm², besides 7.7 H···O (1.83 to 2.00 Å) hydrogen bonds, for the two new faces together.", "The slab is bare and stoichiometric. A learned potential (PET-OMat) chose its cut and starting positions, from which r²SCAN+rVV10 relaxed it, with its middle held. A reconstruction may have been missed.", "The remaining notes are on the crystal's structure and ground state.", "The gap in r²SCAN+rVV10 is typically 20 to 30% too narrow, by our tests."], "caution": "Some of these results are doubtful; see the notes after them.", "structure": {"cell": {"a": 9.636, "b": 23.421, "c": 8.816}, "sites": [["Cd", "8a", 0, 0, 0.0055], ["B", "16b", 0.0237, 0.0694, 0.7021], ["B", "16b", 0.0474, 0.24, 0.9942], ["B", "16b", 0.0923, 0.2758, 0.7367], ["O", "16b", 0, 0.2514, 0.8362], ["O", "16b", 0.0486, 0.0577, 0.5403], ["O", "16b", 0.0775, 0.2703, 0.5839], ["O", "16b", 0.1186, 0.4379, 0.2497], ["O", "16b", 0.1225, 0.0395, 0.8003], ["N", "16b", 0.0073, 0.416, 0.6354], ["N", "16b", 0.0501, 0.1362, 0.7209], ["H", "16b", 0.0169, 0.3385, 0.1586], ["H", "16b", 0.0371, 0.1204, 0.0923], ["H", "16b", 0.042, 0.1501, 0.8312], ["H", "16b", 0.0464, 0.0713, 0.23], ["H", "16b", 0.1018, 0.3992, 0.943], ["H", "16b", 0.1063, 0.4067, 0.6656]], "relaxed_in": "r²SCAN+rVV10", "starting_structure": "a calculated one from the Materials Project", "slab": {"atoms": 330, "thickness_A": 24.1, "surface_cell": {"a": 8.82, "b": 12.51, "gamma": 110.6}}}, "values": {"surface_energy_J_per_m2": 0.84, "ionisation_energy_eV": 7.41, "electron_affinity_eV": 2.56, "ionisation_energy_hse06_eV": 8.27, "electron_affinity_hse06_eV": 2.12, "gap_at_face_eV": 3.46, "filled_surface_states_above_valence_top_eV": 1.39, "tensile_surface_stress_averaged_over_directions_N_per_m": 0.2, "outer_atoms_move_out_from_slab_middle_A": {"O": -0.18}}, "ground_state": {"method": "r²SCAN+rVV10", "program": "dft", "energy_above_hull_meV_per_atom": 0, "magnetic_order": "none"}, "notes_on_the_results": {"notes": ["Relaxing moves H atoms by up to 2.5 Å, so the values are of a face that has rearranged, and may no longer end as it was cut.", "The face's states suggest that broken B–O bonds are left dangling, and a face that rebonds can have a far lower energy and other band edges."]}, "run_times": {"this_property": ["The learned potential PET-OMat, first guess at the structure, which DFT may not use (66 atoms): 17 s on 4 vCPUs (Intel Xeon).", "The learned potential PET-OMat, screening and relaxations of candidate slabs, 6 runs: from 10 s (at most 128 atoms) to 35 min (at most 200 atoms, 9 faces) on 16 vCPUs (AMD EPYC), summing to 67 min.", "r²SCAN+rVV10 relaxation in a fixed cell, 8 runs (cell with vacuum): from 56 s (66 atoms, 9 k-points, 12 steps) to 4.0 min (330 atoms, 4 k-points, 8 steps) on 16 vCPUs (Intel Xeon), summing to 16 min.", "r²SCAN+rVV10 single point, 15 runs: from 10 s (66 atoms, 4 k-points, cell with vacuum) to 2.7 min (330 atoms, 6 k-points, cell with vacuum) on 16 vCPUs (Intel Xeon), summing to 14 min.", "r²SCAN+rVV10 single point with band energies, 6 runs: from 9 s (66 atoms, 15 k-points, bands at 1 k-point) to 11 min (330 atoms, 6 k-points, bands at 17 k-points, cell with vacuum) on 16 vCPUs (Intel Xeon), summing to 24 min.", "HSE06 single point, 5 runs: from 29 s (66 atoms, 15 k-points) to 3.2 min (198 atoms, 2 k-points, cell with vacuum) on 16 vCPUs, summing to 8.7 min.", "Together these used 34 vCPU-hours.", "These runs were for 4 cuts of its faces together."]}}